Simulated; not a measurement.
{"formula": "Ag3SbSe4", "space_group": "I-42m", "property": "effective masses", "method": {"name": "HSE06 with spin–orbit coupling and without phonons, as the bare bands' conductivity masses, averaged over each edge's carriers at 300 K", "program": "dft"}, "notes": ["The remaining notes are on the crystal's structure and ground state.", "r²SCAN+rVV10 puts Cu's and Ag's filled d levels too high, so such a compound's gap is typically 0.6 to 1.1 eV too narrow, and can close."], "caution": "Some of these results are doubtful; see the notes after them.", "structure": {"cell": {"a": 6.041, "c": 11.893}, "sites": [["Ag", "2a", 0, 0, 0], ["Ag", "4d", 0, 0.5, 0.25], ["Sb", "2b", 0, 0, 0.5], ["Se", "8i", 0.2413, 0.2413, 0.3765]], "relaxed_in": "r²SCAN+rVV10", "starting_structure": "a calculated one from the Alexandria database"}, "values": {"electron_mass_mₑ": 0.088, "electron_mass_in_the_lightest_direction_mₑ": 0.085, "electron_mass_in_the_heaviest_direction_mₑ": 0.09, "electron_density_of_states_mass_mₑ": 0.076, "effective_density_of_conduction_states_at_300_K_per_cm3": 5.3e+17, "hole_mass_mₑ": 0.7, "hole_mass_in_the_lightest_direction_mₑ": 0.65, "hole_mass_in_the_heaviest_direction_mₑ": 0.73, "hole_density_of_states_mass_mₑ": 1.0, "effective_density_of_valence_states_at_300_K_per_cm3": 2.6e+19}, "ground_state": {"method": "r²SCAN+rVV10", "program": "dft", "energy_above_hull_meV_per_atom": 52, "magnetic_order": "none"}, "notes_on_the_results": {"notes": ["Electrons at 300 K, from the DFT code's levels in HSE06, with spin–orbit coupling. The sums are on a k-mesh of 70,400 points, which is filled where there are carriers. HSE06's levels were found at 36 distinct points, and give a gap of 0.43 eV. The electrons lie in one valley at Γ.", "Over all their valleys, the conductivity mass is 0.090 mₑ in the ab plane and 0.085 along c, with a harmonic mean of 0.088. The density-of-states mass is 0.076 mₑ, and so the complexity factor is 0.8, which is that mass over the conductivity mass's harmonic mean in all three directions, both unrounded, to the power 3/2. Among the calculated states within 0.1 eV of the edge, the next band lies at least 2.01 eV higher at the same wavevector.", "By our limits, HSE06 was made self-consistent on a thinned k-mesh here. In our tests such a mesh left light masses up to 7% off where the direct gap was under 0.8 eV.", "The least direct gap is only 0.43 eV. Light masses often go nearly as that gap, and then share HSE06's error in it. Their mean at 300 K can be well above the mass at the edge itself.", "Holes at 300 K, from the DFT code's levels in HSE06, with spin–orbit coupling. The sums are on a k-mesh of 41,616 points, which is filled where there are carriers. HSE06's levels were found at 330 distinct points, and give a gap of 0.43 eV. The holes lie in one valley at Γ.", "Over all their valleys, the conductivity mass is 0.73 mₑ in the ab plane and 0.65 along c, with a harmonic mean of 0.70. The density-of-states mass is 1.02 mₑ, and so the complexity factor is 1.8, which is that mass over the conductivity mass's harmonic mean in all three directions, both unrounded, to the power 3/2. Somewhere among the calculated states within 0.1 eV of the edge, the band meets the next."], "on_the_method": {"known_error": "We have no test on so narrow a gap, and in our tests on 15 crystals without moments and with gaps over 1 eV, HSE06's electron masses were typically 10% from the measured ones, while holes' are less sure."}}, "run_times": {"this_property": ["HSE06 single point with band energies, 2 runs (8 atoms, 75 k-points): 73 s (bands at 3 k-points) and 75 s (bands at 4 k-points) on 16 vCPUs.", "HSE06 single point (8 atoms, 75 k-points): 36 s on 16 vCPUs (AMD EPYC).", "r²SCAN single point with band energies, 2 runs (8 atoms, 32 k-points, bands at 37 k-points): 11 to 17 s each on 4 vCPUs (AMD EPYC).", "HSE06+SOC single point with band energies, 47 runs (8 atoms, 32 k-points): from 25 min (bands at 3 k-points) to 2.1 h (bands at 9 k-points) on 16 vCPUs, summing to 59 h.", "Together these used 939 vCPU-hours."]}}